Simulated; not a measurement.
{"formula": "BaMg5As4", "space_group": "P-3m1", "property": "point defect", "of": {"defect": "La on Ba's site"}, "method": {"name": "r²SCAN supercell at one k-point, searched from several starting structures in PBEsol, corrected for its size, and set against HSE06's band edges", "program": "VASP 6.6.1, with our DFT code for the band edges and the permittivity, and pydefect 0.10.1 for the correction"}, "notes": ["Charges from +1 to −1 were calculated, in a supercell of 70 atoms whose images lie 11.6 Å apart. There, at one mean-value k-point, away from Γ, VASP relaxed ten defect structures with PBEsol, and then, with r²SCAN, the best at each charge that the defect held. A relaxation stops, often at its first step in the second functional, once it is predicted to gain under 4 meV more in the first or 8 meV in the second, and that gain is counted. One that runs out of steps may have up to 50 meV left. The size correction (after Kumagai and Oba) uses a static permittivity of 19.5 to 19.7 by axis.", "Only the nearest neighbours are listed, so longer bonds may be left out.", "The remaining notes are on the crystal's structure and ground state.", "The gap in r²SCAN is typically 20 to 30% too narrow, by our tests."], "caution": "Some of these results are doubtful; see the notes after them.", "structure": {"cell": {"a": 4.373, "c": 14.499}, "sites": [["Ba", "1a", 0, 0, 0], ["Mg", "1b", 0, 0, 0.5], ["Mg", "2d", "1/3", "2/3", 0.2051], ["Mg", "2d", "1/3", "2/3", 0.6627], ["As", "2d", "1/3", "2/3", 0.3931], ["As", "2d", "1/3", "2/3", 0.8507]], "relaxed_in": "r²SCAN", "starting_structure": "a calculated one, made by putting other elements into a structure from the Materials Project or the Crystallography Open Database and relaxing it with the learned potential PET-OMat"}, "values": {"host_band_gap_eV": 1.38, "stable_charges": [1, 0], "transition_levels": [{"charges": "+1/0", "above_valence_band_eV": 1.37, "below_conduction_band_eV": 0.02, "kind": "shallow donor"}], "formation_energy_with_fermi_level_at_valence_band_top_eV": {"+1": -1.12, "0": 0.24}, "formation_energy_with_fermi_level_in_mid_gap_eV": -0.43, "growth_for_these_energies": {"favours_the_defect": "most", "chemical_potentials_from_elements_at_0_K_eV": {"La": -1.69, "Ba": -1.8}, "in_equilibrium_with": ["the phases into which the crystal would decompose, in its place", "elemental Mg", "solid Mg₃As₂ from the Materials Project", "solid BaMg₂As₂ from the Materials Project", "solid LaAs from the Materials Project"]}}, "ground_state": {"method": "r²SCAN", "program": "our DFT code", "energy_above_hull_meV_per_atom": 27, "magnetic_order": "none"}, "notes_on_the_results": {"notes": ["Aligned by the mean electrostatic potential, HSE06's valence-band top lies 0.22 eV below r²SCAN's, and its conduction-band bottom 0.05 eV above r²SCAN's, whose gap is 1.12 eV with the supercell's settings. Unless it is said below, a deep level stays put while those edges move, so its depth changes by that edge's shift.", "The level (+1/0) is shallow: no deeper state of its electron was found by a search that began in PBEsol, and a hydrogen-like model with a calculated band mass of 0.44 free-electron masses binds it by roughly 0.016 eV.", "At a charge of +1, it has 6 As at 3.20 Å and 6 Mg at 3.90 Å, where Ba had 6 As at 3.33 Å and 6 Mg at 3.90 Å.", "These energies put the crystal 27 meV per atom above its competing phases of other formulas, which is within the functional's error, so it is taken as level with them, which narrows the chemical potentials' range or fixes them.", "Where La has a partly filled d or f shell, its levels are less sure, since r²SCAN misplaces such a shell. At a charge of −1 the extra electrons spread widely from each of the search's usual starting structures that settled in PBEsol, whose conduction band lies too low. So four distorted starting structures were relaxed again at a k-point where that band lies 0.54 eV higher. None gave a settled structure with those electrons localised in the gap. A DX centre isn't ruled out.", "With the Fermi level less than 1.12 eV above the valence-band top its energy is below zero, so it would form until it had pushed the Fermi level back."], "on_the_method": {"known_error": "Twenty donors' levels were 0.15 eV from measured ones on average, but the seven deeper than 0.1 eV were 0.4 off and the worst 1.4; formation energies were 0.5 eV off for Schottky and Frenkel pairs, nearly all in halides, and a like calculation of neutral oxygen vacancies was 0.8 eV off."}}, "run_times": {"this_property": ["Our DFT code, r²SCAN single point (10 atoms, 54 k-points): 6 s on 4 vCPUs (AMD EPYC).", "Our DFT code, HSE06 single point with band energies (10 atoms, 72 k-points, bands at 1 k-point): 47 s on 16 vCPUs (AMD EPYC).", "Our DFT code, r²SCAN single point with band energies (10 atoms, 98 k-points, bands at 4 k-points): 7 s on 4 vCPUs (AMD EPYC).", "Our DFT code, r²SCAN DFPT Γ-point phonons, permittivity and Born charges with their ground state (10 atoms, 72 k-points, 300-point k-mesh for the density and further k-points of its own for the field's response): 47 s on 16 vCPUs (AMD EPYC).", "pydefect, finite-size charge corrections, 9 runs: 2 s each on 4 vCPUs (Intel Xeon), summing to 18 s.", "Its runs, timed or not, include those on the perfect crystal, and any on an element, but not those behind its hull of competing phases."]}}